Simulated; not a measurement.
{"formula": "Cs2RbOsO4", "space_group": "C2", "property": "electric field gradients and quadrupole couplings", "method": {"name": "r²SCAN", "program": "dft", "known_error": "These runs use the DFT code's usual PAW data, as the ground state did."}, "notes": ["The gradients are for atoms at rest. Vzz is the tensor's principal value of largest size. A coupling is the size of eQVzz/h, for the isotope's tabulated quadrupole moment Q (Stone, IAEA, INDC(NDS)-0833, 2021). A site's number counts its element's sites in the structure's order.", "Spin–orbit coupling is left out, which can move the gradients at and beside Os. In our tests it moved some heavy elements' by next to nothing, and Bi's in Bi₂Se₃ by over half.", "We haven't compared a gradient at Os with measurement, so the known error doesn't cover it.", "The gradients are those of the magnetic state, whose order, uneven filling of the orbitals or slight distortion can give a site a gradient or an asymmetry that the structure's symmetry forbids. Where it makes a site's atoms differ, the largest is given. An NQR line leaves out the hyperfine field of that order, which would split it.", "The gradient at Os depends on how its open d shell is filled, which spin–orbit coupling, left out here, can change. In our tests on four salts of Fe with nearly degenerate d orbitals, the splittings were mostly 1.6 to 3 times too large.", "The remaining notes are on the crystal's structure and ground state.", "The magnetic orders were compared without spin–orbit coupling, which is strong on Os, and can change which is lowest.", "r²SCAN can choose the wrong magnetic order, or give one to a crystal that really has none."], "caution": "Some of these results are doubtful; see the notes after them.", "structure": {"cell": {"a": 9.339, "b": 7.857, "c": 6.731, "beta": 133.71}, "sites": [["Cs", "2a", 0, 0, 0], ["Cs", "2b", 0, 0.7409, 0.5], ["Rb", "2a", 0, 0.499, 0], ["Os", "2b", 0, 0.2522, 0.5], ["O", "4c", 0.1783, 0.2961, 0.4808], ["O", "4c", 0.2017, 0.2302, 0.8844]], "relaxed_in": "r²SCAN", "starting_structure": "a calculated one from the Alexandria database"}, "values": {"sites": {"Cs1": {"Vzz_1e21_V_per_m2": -4.42, "asymmetry": 0.06, "isotope": "133Cs", "quadrupole_coupling_size_MHz": 0.366, "highest_NQR_line_MHz": 0.078}, "Cs2": {"Vzz_1e21_V_per_m2": 10.0, "asymmetry": 0.46, "isotope": "133Cs", "quadrupole_coupling_size_MHz": 0.832, "highest_NQR_line_MHz": 0.174}, "Rb": {"Vzz_1e21_V_per_m2": -1.62, "asymmetry": 0.0, "isotope": "87Rb", "quadrupole_coupling_size_MHz": 5.22, "highest_NQR_line_MHz": 2.61}, "Os": {"Vzz_1e21_V_per_m2": 47.2, "asymmetry": 0.99, "isotope": "189Os", "quadrupole_coupling_size_MHz": 982, "highest_NQR_line_MHz": 565}, "O1": {"Vzz_1e21_V_per_m2": 9.12, "asymmetry": 0.17, "isotope": "17O", "quadrupole_coupling_size_MHz": 5.65, "highest_NQR_line_MHz": 1.68}, "O2": {"Vzz_1e21_V_per_m2": 2.14, "asymmetry": 0.42, "isotope": "17O", "quadrupole_coupling_size_MHz": 1.33, "highest_NQR_line_MHz": 0.385}}}, "ground_state": {"method": "r²SCAN", "program": "dft", "energy_above_hull_meV_per_atom": 6, "magnetic_order": "ferromagnetic", "kind_of_order_is_decided_in_this_method": false}, "notes_on_the_results": {"notes": ["By Löwdin's projections in the DFT code, Os's d orbitals hold 5.83 electrons, and dxy + dx²−y² − (dxz + dyz)/2 − dz² is −0.92, with z along the axis of Vzz. These counts move charge from anions to cations, so they compare only between sites with like neighbours, and to about 0.03 electron. A positive imbalance makes Vzz more positive, but uneven p orbitals, which aren't counted, often outweigh it.", "Where the asymmetry is near 1, Vzz's sign and axis say little.", "The remaining notes are on the crystal's structure and ground state.", "The crystal's relaxation began in space group I-4 with 8 atoms in the primitive cell, and didn't keep that symmetry.", "The magnetic order is undecided, since the lowest states are too close to rank with confidence.", "Without a U, the gap in r²SCAN of a compound with moments on an open d shell can be several times too narrow."]}, "run_times": {"this_property": ["r²SCAN single point with electric field gradients (8 atoms, 200 k-points, spin-polarised): 48 s on 4 vCPUs (Intel Xeon).", "r²SCAN single point (8 atoms, 200 k-points, spin-polarised): 60 s on 4 vCPUs (Intel Xeon).", "Together these used 7.2 vCPU-minutes."]}}